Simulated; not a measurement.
{"title": "Infrared bands before and after a step. First ligand exchange, on amorphous SiO₂ with 4.1 OH per nm²: SiMe₃(NMe₂) binds at O–H and loses Me as CH₄", "sort": "first ligand exchange", "process": "Steps of this sort occur in an inhibitor's adsorption for area-selective deposition. These molecules and this surface are one of many combinations that were calculated for comparison, and need not be a working process.", "equation": "O–H* + SiMe₃(NMe₂) → O–SiMe₂(NMe₂)* + CH₄", "notation": "A star marks what is bound to the surface. Me is methyl and NMe₂ is dimethylamido.", "surface": "amorphous SiO₂ with 4.1 OH per nm²", "molecules": ["SiMe₃(NMe₂), (dimethylamino)trimethylsilane (DMATMS)", "CH₄, methane"], "series": [{"series": "on several surfaces: SiMe₃(NMe₂) binds at X–H and loses Me as CH₄", "what_changes": "the surface", "here": "amorphous SiO₂ with 4.1 OH per nm²"}, {"series": "on amorphous SiO₂ with 4.1 OH per nm²: Si(NMe₂)L₃ binds at O–H and loses L as HL", "what_changes": "the ligand L", "here": "Me"}, {"series": "on amorphous SiO₂ with 4.1 OH per nm²: a precursor of Si binds at O–H and loses Me as CH₄", "what_changes": "the rest of the precursor", "here": "SiMe₃(NMe₂)"}, {"series": "on amorphous SiO₂ with 4.1 OH per nm²: SiMe₃(NMe₂) binds at O–H and loses L as HL", "what_changes": "which ligand L reacts", "here": "Me"}], "method": {"structures": "The slab was cut from a glass that the learned potential PET-MAD-S 1.6 quenched from the melt, and that r²SCAN+rVV10 relaxed to zero stress. Its lower part is held, and the cut bonds there are capped with H or OH. That potential chose which silanols to condense, and annealed the top, and r²SCAN+rVV10 then chose among several forms. This is one patch of 1.5 nm² of one glass, whose sites differ from each other and from other patches'. It has strained small rings, and hollows about 5 Å deep. A learned potential (or in a few steps a rule) proposed the step's product, and r²SCAN+rVV10 in our DFT code relaxed it and the surface before the step. Lower forms may exist. The periodic cell is 12.05 by 12.04 Å at 91°, with about 10 Å of vacuum along z. For this record each method relaxed all but the 34 held atoms again, in that same cell, by our quasi-Newton optimiser on VASP's forces, to 0.015 eV/Å unless a doubt says otherwise.", "dft": "Plane-wave PAW DFT in VASP 6.6.1, with a cutoff of 520 eV, the Γ point alone, Gaussian smearing of 0.01 eV, a dipole correction, and no spin unless a note says so. A value is r²SCAN+rVV10's unless it names another method.", "vibrations": "Each method's force constants are from central differences of its forces, at ±0.03 Å, or ±0.015 Å for an H on C, N, O, F or another H. Only the atoms whose positions are listed move: the added and the reacting groups, some other groups whose bond to H the step stretches, shortens or turns, and some of the atoms that hold them. The others are held in place, and atoms that a translation of the slab relates share their constants.", "bands": "A band gathers nearby modes with one assignment, and gives their summed intensity and their mean wavenumber, weighted by the intensities of r²SCAN+rVV10's modes. Another method's modes, and those with every moving H replaced by D, are matched by overlap, and left out where that is poor. Modes under 300 cm⁻¹ aren't given, nor the slab's own, nor most that are dark because like groups move out of phase. A band's coupling is the kinetic energy that the held neighbours would have as free masses, as a share of its own. It's stated from 4%, where the band is less sure, and the band is left out from 8%, or from 30% for a ligand's own motion. Some that are given still lie among the slab's own phonons, and would mix with them.", "assignments": "Our code makes the assignments, by each bond's share of the potential energy and the bends' kinetic energies. Shares are rough for bends, and for bonds in a ring or a bridge, so a name with a share under half is unsure too. “On” lists a group's bonded neighbours, and a dash says nothing of a bond's order. Symmetric and antisymmetric compare a bridge's bonds to like atoms, and otherwise the like bonds of the atom that is named first. A skeletal bend changes the directions of the named atom's bonds to heavy atoms. Its share is scaled down above 1100 cm⁻¹, where such motion is mostly recoil. A group is called hydrogen-bonded if its H points towards a C, N, O or F within 2.2 Å, and weakly so within 2.6 Å. Those limits are 2.3 and 2.9 Å for a heavier chalcogen or halogen, and 1.8 and 2.05 Å for a hydride. A force constant is the Cartesian one between the bond's two atoms, along the bond, and not a valence one.", "intensities": "An intensity is the usual double-harmonic one, per mole of cells, for only the named directions of the field. The normal one is from the slope of the whole cell's dipole, so it includes the slab's screening, and is that for a field in the vacuum. That slope is found from the forces in fields of ±0.1 V/Å in PBEsol, and otherwise from the displacements. The in-plane one sums both directions, from PBEsol's Born charges by perturbation theory, with no dipole correction. These are rough on so few k-points, and what their sum misses zero by is taken off the slab's own heavy atoms. ", "anharmonicity": "“With anharmonicity” is an estimate for stretches of H, which takes each bond as a Morse oscillator whose exponent is from DFT's forces at ±0.06 Å, with one exponent for all of a carbon's H. It's rough for hydrogen-bonded groups."}, "known_errors": ["Against 27 measured bands of groups on oxides and nitrides, mostly as powders or films, r²SCAN+rVV10's wavenumbers (with anharmonicity for stretches of H, and otherwise harmonic) are a median 1.5% off, or 27 cm⁻¹, with 11 too high. 25 are within 6%, and the worst is 9% off. Of 24 differences of 20 cm⁻¹ or more between like bands, 19 have the right sign, and their median error is 60%. 2 more measured bands couldn't be matched with a calculated one. 1 hadn't finished, and couldn't turn the verdict. That missed our marks, which were a median of 2.5%, nine in ten within 6%, four signs in five, and differences to 50%.", "Intensities weren't checked on surfaces. In 21 measured bands of 8 small gases, r²SCAN+rVV10's are a median 18% off, and lie between 0.7 and 1.6 times the measured ones, which are themselves unsure by 10 to 20%.", "On 10 structures, letting one more shell of atoms move moved the bands above 1200 cm⁻¹ by a median of under 0.1% (at most 0.9%), and moved or split the lower ones by a median 0.7% (at most 7.4%). The former's intensities of over 10 km/mol changed by a median of under 1% (at most 87%).", "On 10 structures, a cutoff of 800 eV with finer grids (or on a metal a finer k-mesh and semicore shells) moved the bands above 1200 cm⁻¹ by a median 0.4% (at most 0.9%), and moved or split the lower ones by a median 0.2% (at most 2.1%). The former's intensities of over 10 km/mol changed by a median 3% (at most 25%).", "Wavenumbers are unscaled, and are for this one structure at rest, with its periodic images moving in phase. Overtones, Fermi resonances, line widths, temperature, other conformers and sites, and coupling to groups that are held are all left out."], "doubts": ["Some of these results are doubtful; see the notes after them."], "before_the_step": {"moving_atoms": "Si₄H₄O₄", "modes_given": "13 of 36", "bands": [{"assignment": "O–H stretch of OH on Si", "at": "O92 O100", "modes": 2, "harmonic_per_cm": {"r²SCAN+rVV10": 3843, "rev-vdW-DF2": 3716, "PBEsol": 3743}, "range_per_cm": [3831, 3861], "by_field_per_cm": {"normal": 3859, "in_plane": 3835}, "with_anharmonicity_per_cm": 3657, "harmonic_with_D_per_cm": 2799, "bond_Å": {"r²SCAN+rVV10": 0.959, "rev-vdW-DF2": 0.97, "PBEsol": 0.97}, "force_constant_eV_per_Å2": 50.8}, {"assignment": "O–H stretch of hydrogen-bonded OH on Si", "at": "O96", "modes": 1, "harmonic_per_cm": {"r²SCAN+rVV10": 3604, "rev-vdW-DF2": 3445, "PBEsol": 3364}, "with_anharmonicity_per_cm": 3388, "harmonic_with_D_per_cm": 2624, "bond_Å": {"r²SCAN+rVV10": 0.972, "rev-vdW-DF2": 0.985, "PBEsol": 0.991}, "force_constant_eV_per_Å2": 44.4, "hydrogen_bond": "1.90 Å from H to O"}, {"assignment": "O–H stretch of hydrogen-bonded OH on Si", "at": "O98", "modes": 1, "harmonic_per_cm": {"r²SCAN+rVV10": 3443, "rev-vdW-DF2": 3288, "PBEsol": 3166}, "with_anharmonicity_per_cm": 3197, "harmonic_with_D_per_cm": 2510, "normal_intensity_km_per_mol": {"r²SCAN+rVV10": 0.1, "rev-vdW-DF2": 0.0, "PBEsol": 0.1}, "bond_Å": {"r²SCAN+rVV10": 0.978, "rev-vdW-DF2": 0.992, "PBEsol": 1.0}, "force_constant_eV_per_Å2": 41.0, "hydrogen_bond": "1.68 Å from H to O"}, {"assignment": "bend of OH on Si", "at": "O96", "modes": 1, "harmonic_per_cm": {"r²SCAN+rVV10": 1142, "rev-vdW-DF2": 1143, "PBEsol": 1176}, "harmonic_with_D_per_cm": 856}, {"assignment": "Si–O stretch of OH on Si", "at": "O98", "share_percent": 46, "mixed_with": "bend of OH on Si (33%); motion of the slab's own bonds (20%)", "modes": 1, "harmonic_per_cm": {"r²SCAN+rVV10": 1063, "rev-vdW-DF2": 1039, "PBEsol": 1057}, "normal_intensity_km_per_mol": {"r²SCAN+rVV10": 1.9, "rev-vdW-DF2": 0.0, "PBEsol": 0.0}, "in_plane_intensity_km_per_mol": {"PBEsol": 41}, "bond_Å": {"r²SCAN+rVV10": 1.596, "rev-vdW-DF2": 1.607, "PBEsol": 1.602}, "force_constant_eV_per_Å2": 32.1}, {"assignment": "Si–O stretch of OH on Si", "at": "O92 O96 O98 O100", "share_percent": 73, "mixed_with": "motion of the slab's own bonds (16%)", "modes": 4, "harmonic_per_cm": {"r²SCAN+rVV10": 964, "rev-vdW-DF2": 935, "PBEsol": 944}, "range_per_cm": [917, 998], "by_field_per_cm": {"normal": 992, "in_plane": 952}, "harmonic_with_D_per_cm": 918, "bond_Å": {"r²SCAN+rVV10": 1.621, "rev-vdW-DF2": 1.635, "PBEsol": 1.632}, "force_constant_eV_per_Å2": 27.8}, {"assignment": "bend of OH on Si", "at": "O100", "share_percent": 59, "mixed_with": "motion of the slab's own bonds (23%); Si–O stretch of OH on Si (16%)", "coupling_percent": 5, "modes": 1, "harmonic_per_cm": {"r²SCAN+rVV10": 870, "rev-vdW-DF2": 851, "PBEsol": 853}}, {"assignment": "bend of OH on Si", "at": "O92", "share_percent": 69, "mixed_with": "motion of the slab's own bonds (19%)", "coupling_percent": 5, "modes": 1, "harmonic_per_cm": {"r²SCAN+rVV10": 832, "rev-vdW-DF2": 818, "PBEsol": 814}}, {"assignment": "torsion of OH on Si", "at": "O96", "coupling_percent": 6, "modes": 1, "harmonic_per_cm": {"r²SCAN+rVV10": 504, "rev-vdW-DF2": 508, "PBEsol": 566}, "harmonic_with_D_per_cm": 365}], "strongest_left_out_for_their_coupling": ["torsion of OH on Si"]}, "after_the_step": {"moving_atoms": "Si₅C₄H₁₅NO₄", "modes_given": "48 of 87", "bands": [{"assignment": "O–H stretch of hydrogen-bonded OH on Si", "at": "O96", "modes": 1, "harmonic_per_cm": {"r²SCAN+rVV10": 3421, "rev-vdW-DF2": 3255, "PBEsol": 3054}, "with_anharmonicity_per_cm": 3172, "harmonic_with_D_per_cm": 2491, "bond_Å": {"r²SCAN+rVV10": 0.982, "rev-vdW-DF2": 0.996, "PBEsol": 1.012}, "force_constant_eV_per_Å2": 39.8, "hydrogen_bond": "1.79 Å from H to O"}, {"assignment": "O–H stretch of hydrogen-bonded OH on Si", "at": "O98", "modes": 1, "harmonic_per_cm": {"r²SCAN+rVV10": 3347, "rev-vdW-DF2": 3182, "PBEsol": 2952}, "with_anharmonicity_per_cm": 3090, "harmonic_with_D_per_cm": 2442, "normal_intensity_km_per_mol": {"r²SCAN+rVV10": 0.2, "rev-vdW-DF2": 0.9, "PBEsol": 4.3}, "bond_Å": {"r²SCAN+rVV10": 0.983, "rev-vdW-DF2": 0.996, "PBEsol": 1.011}, "force_constant_eV_per_Å2": 39.3, "hydrogen_bond": "1.66 Å from H to O"}, {"assignment": "antisymmetric C–H stretch of CH₃ on N", "at": "C115 C117", "share_percent": 79, "mixed_with": "antisymmetric C–H stretch of CH₃ on Si (21%)", "modes": 2, "harmonic_per_cm": {"r²SCAN+rVV10": 3114, "rev-vdW-DF2": 3033, "PBEsol": 3048}, "range_per_cm": [3104, 3133], "with_anharmonicity_per_cm": 2985, "harmonic_with_D_per_cm": 2308, "in_plane_intensity_km_per_mol": {"PBEsol": 17}, "bond_Å": {"r²SCAN+rVV10": 1.091, "rev-vdW-DF2": 1.1, "PBEsol": 1.102}, "force_constant_eV_per_Å2": 30.3}, {"assignment": "antisymmetric C–H stretch of CH₃ on Si", "at": "C107 C111", "modes": 4, "harmonic_per_cm": {"r²SCAN+rVV10": 3111, "rev-vdW-DF2": 3024, "PBEsol": 3036}, "range_per_cm": [3101, 3118], "with_anharmonicity_per_cm": 2984, "harmonic_with_D_per_cm": 2301, "normal_intensity_km_per_mol": {"r²SCAN+rVV10": 8.6, "rev-vdW-DF2": 3.9, "PBEsol": 5.0}, "in_plane_intensity_km_per_mol": {"PBEsol": 65}, "bond_Å": {"r²SCAN+rVV10": 1.094, "rev-vdW-DF2": 1.102, "PBEsol": 1.104}, "force_constant_eV_per_Å2": 30.2}, {"assignment": "C–H stretch of CH₃ on N", "at": "C117", "modes": 1, "harmonic_per_cm": {"r²SCAN+rVV10": 3062, "rev-vdW-DF2": 2976, "PBEsol": 3004}, "with_anharmonicity_per_cm": 2929, "harmonic_with_D_per_cm": 2265, "normal_intensity_km_per_mol": {"r²SCAN+rVV10": 1.4, "rev-vdW-DF2": 1.2, "PBEsol": 0.0}, "in_plane_intensity_km_per_mol": {"PBEsol": 3.2}, "bond_Å": {"r²SCAN+rVV10": 1.095, "rev-vdW-DF2": 1.103, "PBEsol": 1.105}, "force_constant_eV_per_Å2": 29.4}, {"assignment": "antisymmetric C–H stretch of CH₃ on N", "at": "C115", "modes": 1, "harmonic_per_cm": {"r²SCAN+rVV10": 3050, "rev-vdW-DF2": 2971, "PBEsol": 2996}, "with_anharmonicity_per_cm": 2923, "harmonic_with_D_per_cm": 2258, "normal_intensity_km_per_mol": {"r²SCAN+rVV10": 3.8, "rev-vdW-DF2": 3.5, "PBEsol": 2.4}, "in_plane_intensity_km_per_mol": {"PBEsol": 45}, "bond_Å": {"r²SCAN+rVV10": 1.096, "rev-vdW-DF2": 1.104, "PBEsol": 1.105}, "force_constant_eV_per_Å2": 29.2}, {"assignment": "symmetric C–H stretch of CH₃ on Si", "at": "C107 C111", "modes": 2, "harmonic_per_cm": {"r²SCAN+rVV10": 3020, "rev-vdW-DF2": 2945, "PBEsol": 2943}, "with_anharmonicity_per_cm": 2892, "harmonic_with_D_per_cm": 2171, "in_plane_intensity_km_per_mol": {"PBEsol": 810}, "bond_Å": {"r²SCAN+rVV10": 1.094, "rev-vdW-DF2": 1.102, "PBEsol": 1.104}, "force_constant_eV_per_Å2": 30.2}, {"assignment": "symmetric C–H stretch of CH₃ on N", "at": "C115 C117", "modes": 2, "harmonic_per_cm": {"r²SCAN+rVV10": 2978, "rev-vdW-DF2": 2905, "PBEsol": 2930}, "range_per_cm": [2967, 2989], "with_anharmonicity_per_cm": 2848, "harmonic_with_D_per_cm": 2142, "in_plane_intensity_km_per_mol": {"PBEsol": 38}, "bond_Å": {"r²SCAN+rVV10": 1.097, "rev-vdW-DF2": 1.106, "PBEsol": 1.106}, "force_constant_eV_per_Å2": 28.7}, {"assignment": "O–H stretch of hydrogen-bonded OH on Si", "at": "O100", "modes": 1, "harmonic_per_cm": {"r²SCAN+rVV10": 2391, "rev-vdW-DF2": 2176, "PBEsol": 1577}, "harmonic_with_D_per_cm": 1772, "bond_Å": {"r²SCAN+rVV10": 1.037, "rev-vdW-DF2": 1.057, "PBEsol": 1.117}, "force_constant_eV_per_Å2": 22.0, "hydrogen_bond": "1.60 Å from H to N"}, {"assignment": "antisymmetric deformation of CH₃ on N", "at": "C115 C117", "modes": 4, "harmonic_per_cm": {"r²SCAN+rVV10": 1493, "rev-vdW-DF2": 1448, "PBEsol": 1424}, "range_per_cm": [1473, 1511], "by_field_per_cm": {"normal": 1485, "in_plane": 1494}, "harmonic_with_D_per_cm": 1071, "normal_intensity_km_per_mol": {"r²SCAN+rVV10": 9.4, "rev-vdW-DF2": 7.5, "PBEsol": 17}, "in_plane_intensity_km_per_mol": {"PBEsol": 84}}, {"assignment": "umbrella of CH₃ on N", "at": "C115 C117", "modes": 2, "harmonic_per_cm": {"r²SCAN+rVV10": 1449, "rev-vdW-DF2": 1409, "PBEsol": 1379}, "range_per_cm": [1428, 1458], "harmonic_with_D_per_cm": 1093, "normal_intensity_km_per_mol": {"r²SCAN+rVV10": 1.0, "rev-vdW-DF2": 0.3, "PBEsol": 3.9}, "in_plane_intensity_km_per_mol": {"PBEsol": 13}}, {"assignment": "antisymmetric deformation of CH₃ on Si", "at": "C107 C111", "modes": 4, "harmonic_per_cm": {"r²SCAN+rVV10": 1445, "rev-vdW-DF2": 1402, "PBEsol": 1378}, "range_per_cm": [1432, 1451], "by_field_per_cm": {"normal": 1448, "in_plane": 1442}, "harmonic_with_D_per_cm": 1042, "normal_intensity_km_per_mol": {"r²SCAN+rVV10": 9.9, "rev-vdW-DF2": 10, "PBEsol": 10}, "in_plane_intensity_km_per_mol": {"PBEsol": 29}}, {"assignment": "umbrella of CH₃ on Si", "at": "C107 C111", "modes": 2, "harmonic_per_cm": {"r²SCAN+rVV10": 1285, "rev-vdW-DF2": 1256, "PBEsol": 1227}, "range_per_cm": [1276, 1292], "harmonic_with_D_per_cm": 1019, "normal_intensity_km_per_mol": {"r²SCAN+rVV10": 2.2, "rev-vdW-DF2": 27, "PBEsol": 43}, "in_plane_intensity_km_per_mol": {"PBEsol": 48}}, {"assignment": "rock of CH₃ on N", "at": "C115 C117", "share_percent": 40, "mixed_with": "bend of OH on Si (26%); umbrella of CH₃ on Si (15%)", "modes": 2, "harmonic_per_cm": {"r²SCAN+rVV10": 1280, "rev-vdW-DF2": 1242, "PBEsol": 1281}, "range_per_cm": [1262, 1285], "normal_intensity_km_per_mol": {"r²SCAN+rVV10": 68, "rev-vdW-DF2": 33, "PBEsol": 95}, "in_plane_intensity_km_per_mol": {"PBEsol": 730}}, {"assignment": "bend of OH on Si", "at": "O96 O100", "share_percent": 54, "mixed_with": "rock of CH₃ on N (31%)", "modes": 1, "harmonic_per_cm": {"r²SCAN+rVV10": 1195, "rev-vdW-DF2": 1170}}, {"assignment": "rock of CH₃ on N", "at": "C115 C117", "share_percent": 50, "modes": 3, "harmonic_per_cm": {"r²SCAN+rVV10": 1146, "rev-vdW-DF2": 1110}, "range_per_cm": [1138, 1184], "harmonic_with_D_per_cm": 924}, {"assignment": "antisymmetric Si–O stretch of O on two Si", "at": "O92", "share_percent": 69, "mixed_with": "rock of CH₃ on N (15%)", "modes": 1, "harmonic_per_cm": {"r²SCAN+rVV10": 1133, "rev-vdW-DF2": 1087, "PBEsol": 1091}, "harmonic_with_D_per_cm": 1133, "bond_Å": {"r²SCAN+rVV10": 1.619, "rev-vdW-DF2": 1.633, "PBEsol": 1.63}, "force_constant_eV_per_Å2": 26.1}, {"assignment": "torsion of OH on Si", "at": "O100", "share_percent": 50, "mixed_with": "rock of CH₃ on N (38%)", "modes": 1, "harmonic_per_cm": {"r²SCAN+rVV10": 1083, "rev-vdW-DF2": 1045}, "harmonic_with_D_per_cm": 770}, {"assignment": "antisymmetric N–C stretch of CH₃ on N", "at": "C115 C117", "share_percent": 51, "mixed_with": "rock of CH₃ on N (21%)", "modes": 1, "harmonic_per_cm": {"r²SCAN+rVV10": 1068, "rev-vdW-DF2": 1029}, "bond_Å": {"r²SCAN+rVV10": 1.473, "rev-vdW-DF2": 1.479, "PBEsol": 1.473}, "force_constant_eV_per_Å2": 18.3}, {"assignment": "bend of OH on Si", "at": "O98", "share_percent": 51, "mixed_with": "Si–O stretch of OH on Si (18%)", "modes": 1, "harmonic_per_cm": {"r²SCAN+rVV10": 1066, "rev-vdW-DF2": 1055, "PBEsol": 1087}}, {"assignment": "Si–O stretch of OH on Si", "at": "O98 O100", "share_percent": 78, "modes": 2, "harmonic_per_cm": {"r²SCAN+rVV10": 988, "rev-vdW-DF2": 953, "PBEsol": 979}, "range_per_cm": [983, 1009], "by_field_per_cm": {"normal": 1005, "in_plane": 983}, "harmonic_with_D_per_cm": 983, "bond_Å": {"r²SCAN+rVV10": 1.605, "rev-vdW-DF2": 1.618, "PBEsol": 1.611}, "force_constant_eV_per_Å2": 29.5}, {"assignment": "symmetric N–C stretch of CH₃ on N", "at": "C115 C117", "share_percent": 72, "modes": 1, "harmonic_per_cm": {"r²SCAN+rVV10": 953, "rev-vdW-DF2": 912, "PBEsol": 920}, "harmonic_with_D_per_cm": 828, "normal_intensity_km_per_mol": {"r²SCAN+rVV10": 0.7, "rev-vdW-DF2": 1.4, "PBEsol": 7.4}, "bond_Å": {"r²SCAN+rVV10": 1.473, "rev-vdW-DF2": 1.479, "PBEsol": 1.473}, "force_constant_eV_per_Å2": 18.3}, {"assignment": "Si–O stretch of OH on Si", "at": "O96", "modes": 1, "harmonic_per_cm": {"r²SCAN+rVV10": 940, "rev-vdW-DF2": 904, "PBEsol": 925}, "bond_Å": {"r²SCAN+rVV10": 1.625, "rev-vdW-DF2": 1.638, "PBEsol": 1.635}, "force_constant_eV_per_Å2": 26.2}, {"assignment": "rock of CH₃ on Si", "at": "C107 C111", "share_percent": 76, "modes": 2, "harmonic_per_cm": {"r²SCAN+rVV10": 845, "rev-vdW-DF2": 820, "PBEsol": 804}, "range_per_cm": [840, 865], "by_field_per_cm": {"normal": 854, "in_plane": 843}, "harmonic_with_D_per_cm": 732}, {"assignment": "antisymmetric Si–C stretch of CH₃ on Si", "at": "C107 C111", "share_percent": 42, "mixed_with": "rock of CH₃ on Si (21%); skeletal bend at Si on two C, N and O (19%)", "modes": 1, "harmonic_per_cm": {"r²SCAN+rVV10": 812, "rev-vdW-DF2": 792, "PBEsol": 795}, "harmonic_with_D_per_cm": 729, "normal_intensity_km_per_mol": {"r²SCAN+rVV10": 0.7, "rev-vdW-DF2": 1.2, "PBEsol": 0.3}, "bond_Å": {"r²SCAN+rVV10": 1.85, "rev-vdW-DF2": 1.861, "PBEsol": 1.854}, "force_constant_eV_per_Å2": 15.9}, {"assignment": "torsion of OH on Si", "at": "O98", "share_percent": 46, "modes": 1, "harmonic_per_cm": {"r²SCAN+rVV10": 808, "rev-vdW-DF2": 789, "PBEsol": 861}, "normal_intensity_km_per_mol": {"r²SCAN+rVV10": 0.3, "rev-vdW-DF2": 0.0, "PBEsol": 5.2}}, {"assignment": "rock of CH₃ on Si", "at": "C107 C111", "modes": 1, "harmonic_per_cm": {"r²SCAN+rVV10": 753, "rev-vdW-DF2": 727, "PBEsol": 715}, "harmonic_with_D_per_cm": 582, "normal_intensity_km_per_mol": {"r²SCAN+rVV10": 1.6, "rev-vdW-DF2": 2.3, "PBEsol": 12}}, {"assignment": "rock of CH₃ on Si", "at": "C107 C111", "share_percent": 53, "mixed_with": "antisymmetric Si–C stretch of CH₃ on Si (35%)", "modes": 1, "harmonic_per_cm": {"r²SCAN+rVV10": 694, "rev-vdW-DF2": 674, "PBEsol": 670}, "harmonic_with_D_per_cm": 557, "normal_intensity_km_per_mol": {"r²SCAN+rVV10": 0.2, "rev-vdW-DF2": 0.9, "PBEsol": 13}}, {"assignment": "skeletal bend at N on two C and Si", "at": "N116", "share_percent": 45, "mixed_with": "skeletal bend at Si on two C, N and O (33%)", "coupling_percent": 7, "modes": 1, "harmonic_per_cm": {"r²SCAN+rVV10": 435, "rev-vdW-DF2": 411, "PBEsol": 423}, "harmonic_with_D_per_cm": 379}], "strongest_left_out_for_their_coupling": ["Si–N stretch of N on two C and Si", "torsion of OH on Si", "symmetric Si–C stretch of CH₃ on Si", "skeletal bend at Si on four O", "skeletal bend at Si on two C, N and O"]}, "difference_spectrum": {"about": "r²SCAN+rVV10's harmonic spectrum of the moving groups alone, after the step less before, for a field along the normal, with Gaussian lines 20 cm⁻¹ wide at half height. These are its largest peaks above 1040 cm⁻¹ that come from the bands given, each as the km/mol of one line of the same height. A band that only shifts makes a loss beside a gain, though one of the two can be too low or too weak to be listed. Gases aren't included. Nor are any groups that were held, whose intensities can change by as much or more, as an adsorbate screens or turns them.", "peaks": [{"per_cm": 3861, "mostly": "O–H stretch of OH on Si"}, {"per_cm": 3604, "mostly": "O–H stretch of hydrogen-bonded OH on Si"}, {"per_cm": 3421, "mostly": "O–H stretch of hydrogen-bonded OH on Si"}, {"per_cm": 3107, "gain": 9.6, "mostly": "antisymmetric C–H stretch of CH₃ on N"}, {"per_cm": 2989, "mostly": "symmetric C–H stretch of CH₃ on N"}, {"per_cm": 2391, "mostly": "O–H stretch of hydrogen-bonded OH on Si"}, {"per_cm": 1486, "gain": 7.3, "mostly": "antisymmetric deformation of CH₃ on N"}, {"per_cm": 1450, "gain": 8.8, "mostly": "antisymmetric deformation of CH₃ on Si"}, {"per_cm": 1285, "gain": 54, "mostly": "rock of CH₃ on N"}, {"per_cm": 1189, "mostly": "rock of CH₃ on N"}, {"per_cm": 1133, "mostly": "antisymmetric Si–O stretch of O on two Si"}, {"per_cm": 1069, "mostly": "bend of OH on Si"}], "held_groups": "By PBEsol's forces in fields of ±0.1 V/Å, and with each bond as a local mode, the held bonds' stretches' summed normal intensity goes from 22 to 13 km/mol for 2 O–H."}, "notes": ["One torsion of CH₃ on N after the step is left out, for its numerical noise."], "notes_on_the_results": {"doubts": ["r²SCAN+rVV10's force constants after the step are noisy, as two that should be equal differ by 0.7 eV/Å²."]}, "run_times": ["r²SCAN+rVV10 relaxation in VASP, after a rough warm-up in PBEsol, 2 runs (101 to 118 atoms): 1,606 to 1,930 s each on 32 vCPUs (AMD EPYC).", "r²SCAN+rVV10 force constants and dipole derivatives by finite differences in VASP, after a rough warm-up in PBEsol, 17 runs (101 to 118 atoms): 888 to 6,653 s each on 32 vCPUs (AMD EPYC, Intel Xeon).", "rev-vdW-DF2 relaxation in VASP, after a rough warm-up in PBEsol, 2 runs (101 to 118 atoms): 1,492 to 1,998 s each on 16 vCPUs (Intel Xeon).", "rev-vdW-DF2 force constants and dipole derivatives by finite differences in VASP, after a rough warm-up in PBEsol, 13 runs (101 to 118 atoms): 645 to 7,648 s each on 16 vCPUs (AMD EPYC, Intel Xeon).", "PBEsol relaxation in VASP, after a rough warm-up in PBEsol, 2 runs (101 to 118 atoms): 990 to 1,619 s each on 16 vCPUs (AMD EPYC).", "PBEsol force constants and dipole derivatives by finite differences in VASP, after a rough warm-up in PBEsol, 13 runs (101 to 118 atoms): 440 to 2,532 s each on 16 vCPUs (AMD EPYC, Intel Xeon).", "PBEsol Born charges by perturbation theory in VASP, after a rough warm-up in PBEsol, 2 runs (101 to 118 atoms): 2,007 to 2,115 s each on 16 vCPUs (AMD EPYC).", "PBEsol forces in two fields along the normal in VASP, after a rough warm-up in PBEsol, 2 runs (101 to 118 atoms): 307 to 476 s each on 16 vCPUs (AMD EPYC, Intel Xeon)."]}